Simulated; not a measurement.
{"material": "amorphous Sn₂₉In₂₈Al₂₅Zn₁₈ oxide", "nominal_atomic_percent": {"Al": 9.78, "In": 10.96, "O": 60.86, "Sn": 11.35, "Zn": 7.05}, "how_its_cells_were_made": "The learned potential PET-MAD-S 1.6 cooled 6 melts of about 98 atoms (starting temperature 3300 to 4200 K) at 73 to 92 K/ps, with its pressure corrected to DFT's, to 45% of their starting temperature, and then to 300 K in a few ps. VASP, in r²SCAN+rVV10 without spin, then relaxed each glass's atoms and volume at 0 K. Springs kept the hot anions from pairing. So fast a quench leaves more disorder than a real glass has, and the composition may really crystallise or unmix.", "cell": "Number 6 of 6. One cell's values scatter about the glass's.", "atoms_in_the_cell": {"Al": 9, "In": 11, "O": 61, "Sn": 12, "Zn": 7}, "structure": {"method": "A learned potential's quench, last relaxed in r²SCAN+rVV10 by our DFT code.", "cubic_cell_side_angstrom": 10.57, "positions_angstrom": {"Al": [[1.82, 6.89, 10.4], [1.97, 5.46, 5.37], [7.0, 6.44, 7.15], [2.29, 4.59, 7.89], [1.97, 9.64, 9.0], [9.35, 2.43, 2.58], [6.62, 9.25, 5.34], [2.77, 1.94, 8.16], [9.28, 10.23, 3.9]], "In": [[1.61, 0.19, 2.68], [1.32, 8.84, 6.07], [5.08, 6.77, 4.24], [5.24, 3.55, 7.75], [9.52, 7.09, 5.08], [7.77, 0.59, 10.14], [7.27, 4.35, 4.67], [10.37, 1.16, 7.84], [2.55, 3.77, 2.76], [10.15, 9.05, 0.82], [4.58, 8.66, 0.82]], "O": [[8.78, 9.27, 2.44], [9.3, 6.33, 3.12], [7.85, 0.14, 4.86], [8.9, 2.74, 7.1], [6.94, 2.01, 8.74], [0.21, 3.35, 1.68], [3.09, 2.11, 3.86], [6.35, 7.58, 0.88], [0.65, 1.93, 6.15], [9.5, 2.0, 9.7], [3.88, 7.9, 2.75], [8.9, 5.22, 5.76], [1.07, 8.69, 2.32], [8.23, 1.28, 1.67], [9.74, 4.71, 9.78], [6.55, 5.69, 2.97], [1.12, 8.45, 10.08], [9.0, 6.98, 0.68], [6.1, 2.69, 5.99], [4.15, 4.59, 1.56], [1.09, 4.26, 4.28], [0.51, 0.44, 0.91], [5.59, 2.28, 1.02], [0.47, 9.72, 7.82], [1.69, 3.29, 9.04], [1.24, 7.03, 4.8], [6.78, 4.69, 10.35], [10.31, 1.02, 3.39], [6.01, 10.43, 0.7], [3.08, 0.61, 7.04], [3.23, 3.24, 6.97], [1.65, 5.98, 8.95], [8.34, 6.83, 8.45], [10.07, 9.12, 4.98], [1.61, 0.89, 9.14], [7.02, 4.68, 7.79], [3.55, 7.17, 10.33], [5.46, 0.34, 3.96], [7.72, 8.03, 6.3], [3.18, 5.62, 3.92], [4.82, 8.57, 5.43], [8.86, 2.99, 4.23], [3.64, 9.93, 9.82], [3.6, 10.45, 1.9], [8.61, 0.06, 7.63], [2.63, 2.39, 0.94], [6.07, 5.75, 5.73], [6.12, 10.33, 6.75], [3.99, 4.89, 8.83], [2.84, 8.56, 7.72], [0.84, 4.77, 6.77], [10.42, 7.42, 7.03], [1.28, 6.02, 1.34], [6.72, 8.23, 3.83], [6.19, 2.99, 3.35], [4.19, 2.21, 9.24], [8.33, 3.89, 1.79], [3.09, 5.9, 6.68], [8.75, 9.37, 9.84], [2.27, 10.04, 4.6], [5.76, 7.22, 8.24]], "Sn": [[9.08, 8.68, 7.9], [7.4, 1.28, 6.62], [10.2, 3.58, 5.61], [3.84, 6.87, 8.29], [2.03, 7.12, 2.95], [7.75, 7.47, 2.32], [4.14, 1.02, 0.29], [0.8, 2.21, 0.01], [6.18, 4.19, 1.63], [8.16, 3.65, 9.07], [6.43, 1.05, 2.42], [9.77, 5.22, 1.3]], "Zn": [[7.09, 6.67, 9.94], [4.83, 2.15, 4.62], [4.04, 9.61, 3.88], [10.33, 5.89, 8.24], [4.33, 9.76, 7.01], [3.63, 3.92, 10.42], [2.31, 1.36, 5.44]]}}, "density": {"method": "The volume that VASP's r²SCAN+rVV10 gave after the learned potential's quench.", "known_error": "It was 4% from the measured density (root mean square) in 45 oxide glasses and dense films.", "g_per_cm3": 6.14}, "thermal_conductivity": {"method": "Calculated by the harmonic theory of Allen and Feldman, in r²SCAN+rVV10 without spin, by our plane-wave PAW DFT code. That relaxed the cell's atoms again at its volume, to 0.003 eV/Å, and found its force constants by perturbation theory, at 500 eV and Γ. They were interpolated to 4×4×4 wavevectors, with the long-ranged forces of the Born charges. A mode's diffusivity sums its couplings to the others by the heat flux, and we gave that sum's delta function a Gaussian's standard deviation of 1.2 meV, which is four spacings of the lower half of the modes. The modes have Bose–Einstein statistics, and the structure is frozen at every temperature. Anharmonicity, the long free paths of sound waves, any electrons' heat and a film's interfaces are left out.", "known_error": "It usually reads low, and it failed its check on films. For about 55 bulk oxide glasses at room temperature, it gave a median 0.8 of the measured value, and 0.65 to 1.1 for eight in ten. About a quarter of those were measured as diffusivities, which we multiplied by our own heat capacities. For 19 oxide and nitride films the median was 0.8 too, but that range was 0.5 to 1.6, and it predicted the changes between one laboratory's films no better than assuming none. In–Zn and In–Ga–Zn oxides read 0.45 to 0.75, and no oxide of Hf or Zr could be checked. Other temperatures are nearly unchecked, and the cold values can be much lower still, as Si₃N₄'s was at 100 K.", "at_300_k_w_per_m_k": 0.863, "along_x_y_and_z_at_300_k_w_per_m_k": [0.796, 0.889, 0.904], "by_temperature_w_per_m_k": {"100 K": 0.431, "150 K": 0.594, "200 K": 0.715, "250 K": 0.802, "300 K": 0.863, "400 K": 0.939, "500 K": 0.98, "600 K": 1.0}}, "dielectric_response": {"method": "Perturbation theory in r²SCAN+rVV10 by our DFT code, on a shifted 2×2×2 mesh, with the ions' part from the harmonic modes at Γ. One soft mode can dominate that part in a cell.", "known_error": "These weren't themselves checked against measurements. In 356 oxide cells both constants were a median 2% above those of a method in VASP, whose static constant erred by about 25% against measured oxides. That one was 1.6 to 1.8 times too high for five of nine films with much La or Zr, and only 0.4 to 0.6 of the four highest measured constants, those of Nb₂O₅, SrTa₂O₆, LaLuO₃ and a bismuth borate.", "electronic_dielectric_constant": 4.14, "static_dielectric_constant": 15.2, "mean_born_charges_e": {"Al": 2.92, "In": 3.36, "O": -2.07, "Sn": 4.01, "Zn": 2.18}}, "run_times": ["r²SCAN+rVV10 relaxation, perturbation theory with a field and Allen–Feldman sums in our DFT code (100 atoms): 516 s on 16 vCPUs (AMD EPYC)."]}